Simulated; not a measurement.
{"formula": "Zr2As2SeS", "space_group": "Imm2", "property": "Bader charges", "method": {"name": "r²SCAN, with Bader's analysis of the density", "program": "our DFT code", "known_error": "In our tests on over 100 crystals, our DFT code's and VASP's mean charges of an element differed by 0.01 e in the median, and by about 0.3 e at most, in perchlorates, where our DFT code's match a calculation with all the electrons."}, "notes": ["A Bader charge is not an oxidation state: in a salt it's usually smaller, and in an alloy it also counts how the atoms share the space.", "Our own script averages the atoms' charges, and gives any maximum of the density on a bond between two like atoms of a non-metal or metalloid to those atoms.", "Electrons between the atoms, as in an electride, count as an atom's unless the density has a maximum there."], "values": {"mean_charges_e": {"Zr": 1.88, "As": -0.82, "Se": -1.0, "S": -1.13}, "mean_basin_volumes_Å3": {"Zr": 13.3, "As": 23.2, "Se": 24.3, "S": 22.9}}, "structure": {"cell": {"a": 3.665, "b": 5.178, "c": 12.664}, "sites": [["Zr", "2a", 0, 0, 0], ["Zr", "2a", 0, 0, 0.2705], ["As", "4d", 0, 0.2371, 0.6337], ["Se", "2b", 0, 0.5, 0.3436], ["S", "2b", 0, 0.5, 0.9204]], "relaxed_in": "r²SCAN", "starting_structure": "a calculated one from the Open Quantum Materials Database"}, "ground_state": {"method": "r²SCAN", "program": "our DFT code", "energy_above_hull_meV_per_atom": 12, "magnetic_order": "none"}, "run_times": {"this_property": ["Our DFT code, r²SCAN single point with Bader charges (6 atoms, 800 k-points): 41 s on 4 vCPUs (AMD EPYC)."]}}